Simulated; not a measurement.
{"series": "Co adatoms at steps of Au", "what_changes": "the step", "about": "These values are gathered from the members' own records, and the series may have further members that aren't given here. A pair of members is compared in the methods that have both. The methods disagree on it if two put it in opposite orders, each by more than any stated margin, and it's otherwise too close to tell if one is within that margin. Signs are counted likewise. A percentage is null where the mean size is within the margin. Agreement between methods doesn't show that they're right.", "quantities": [{"quantity": "barrier for hopping along the step's foot, in eV", "methods_and_checks": ["Plane-wave PAW in the DFT code. Sites and paths were searched on a learned potential that was corrected to each member's first method, and were converged in every semilocal one, while any hybrid's values are single points. The steps lie only four to six rows apart, and wider terraces weren't tried. That, the slab's thinness and its k-mesh can each move a small value by a large part of itself. A barrier for hopping is the highest saddle on the lowest route that was found from the adatom's lowest site to a copy of it, less that site's energy. Against 5 measured barriers along steps, r²SCAN+rVV10's median error is 35% (0.27 eV), and against 10 measured Ehrlich–Schwoebel barriers it is 0.15 eV (120% of their mean size), with 0.68 eV the worst. PBEsol's are 39% and 136%, and RPBE's 30% and 98%. Always guessing the median measured value would err by 18% and 0.05 eV (44%), so both miss our marks. It was noticed afterwards that one measured descent probably counts from a trap at the step's brink. Counted so, r²SCAN+rVV10's median error falls to 0.10 eV (85%), which still misses. Real steps have kinks, at which descent can be easier."], "members": [{"member": "a B step (with a triangular microfacet) of Au(111)", "r²SCAN+rVV10": 0.343, "PBEsol": 0.347, "RPBE": 0.262}, {"member": "a close-packed step of Au(100)", "r²SCAN+rVV10": 0.579, "PBEsol": 0.675, "RPBE": 0.521}, {"member": "an A step (with a square microfacet) of Au(111)", "r²SCAN+rVV10": 0.615, "PBEsol": 0.713, "RPBE": 0.572}], "agreement": {"margin": 0.02, "all methods": {"on_each_member's_sign": {"agree": 3, "disagree": 0}, "on_each_pair's_order": {"agree": 3, "disagree": 0}}, "PBEsol against r²SCAN+rVV10": {"on_each_member's_sign": {"agree": 3, "disagree": 0}, "on_each_pair's_order": {"agree": 3, "disagree": 0}, "mean_difference": 0.066, "mean_absolute_difference_as_percent_of_the_mean_size": 12.9, "mean_absolute_difference_in_changes_between_members_as_percent_of_their_mean_size": 34.6}, "RPBE against r²SCAN+rVV10": {"on_each_member's_sign": {"agree": 3, "disagree": 0}, "on_each_pair's_order": {"agree": 3, "disagree": 0}, "mean_difference": -0.0607, "mean_absolute_difference_as_percent_of_the_mean_size": 11.8, "mean_absolute_difference_in_changes_between_members_as_percent_of_their_mean_size": 14.0}}}, {"quantity": "Ehrlich–Schwoebel barrier, by a hop, in eV", "methods_and_checks": ["Plane-wave PAW in the DFT code. Sites and paths were searched on a learned potential that was corrected to each member's first method, and were converged in every semilocal one, while any hybrid's values are single points. The steps lie only four to six rows apart, and wider terraces weren't tried. That, the slab's thinness and its k-mesh can each move a small value by a large part of itself. An Ehrlich–Schwoebel barrier is the descent's saddle less that of the terrace's hop. Against 5 measured barriers along steps, r²SCAN+rVV10's median error is 35% (0.27 eV), and against 10 measured Ehrlich–Schwoebel barriers it is 0.15 eV (120% of their mean size), with 0.68 eV the worst. PBEsol's are 39% and 136%, and RPBE's 30% and 98%. Always guessing the median measured value would err by 18% and 0.05 eV (44%), so both miss our marks. It was noticed afterwards that one measured descent probably counts from a trap at the step's brink. Counted so, r²SCAN+rVV10's median error falls to 0.10 eV (85%), which still misses. Real steps have kinks, at which descent can be easier."], "members": [{"member": "a B step (with a triangular microfacet) of Au(111)", "r²SCAN+rVV10": 0.312, "PBEsol": 0.336, "RPBE": 0.257}, {"member": "a close-packed step of Au(100)", "r²SCAN+rVV10": 0.207, "PBEsol": 0.202, "RPBE": 0.105}, {"member": "an A step (with a square microfacet) of Au(111)", "r²SCAN+rVV10": 0.286, "PBEsol": 0.326, "RPBE": 0.218}], "agreement": {"margin": 0.02, "all methods": {"on_each_member's_sign": {"agree": 3, "disagree": 0}, "on_each_pair's_order": {"agree": 2, "disagree": 0, "too_close_to_tell": 1}}, "PBEsol against r²SCAN+rVV10": {"on_each_member's_sign": {"agree": 3, "disagree": 0}, "on_each_pair's_order": {"agree": 2, "disagree": 0, "too_close_to_tell": 1}, "mean_difference": 0.0197, "mean_absolute_difference_as_percent_of_the_mean_size": 8.6, "mean_absolute_difference_in_changes_between_members_as_percent_of_their_mean_size": 42.9}, "RPBE against r²SCAN+rVV10": {"on_each_member's_sign": {"agree": 3, "disagree": 0}, "on_each_pair's_order": {"agree": 3, "disagree": 0}, "mean_difference": -0.075, "mean_absolute_difference_as_percent_of_the_mean_size": 28.0, "mean_absolute_difference_in_changes_between_members_as_percent_of_their_mean_size": 44.8}}}, {"quantity": "Ehrlich–Schwoebel barrier, by exchange, in eV", "methods_and_checks": ["Plane-wave PAW in the DFT code. Sites and paths were searched on a learned potential that was corrected to each member's first method, and were converged in every semilocal one, while any hybrid's values are single points. The steps lie only four to six rows apart, and wider terraces weren't tried. That, the slab's thinness and its k-mesh can each move a small value by a large part of itself. An Ehrlich–Schwoebel barrier is the descent's saddle less that of the terrace's hop. Against 5 measured barriers along steps, r²SCAN+rVV10's median error is 35% (0.27 eV), and against 10 measured Ehrlich–Schwoebel barriers it is 0.15 eV (120% of their mean size), with 0.68 eV the worst. PBEsol's are 39% and 136%, and RPBE's 30% and 98%. Always guessing the median measured value would err by 18% and 0.05 eV (44%), so both miss our marks. It was noticed afterwards that one measured descent probably counts from a trap at the step's brink. Counted so, r²SCAN+rVV10's median error falls to 0.10 eV (85%), which still misses. Real steps have kinks, at which descent can be easier."], "members": [{"member": "a B step (with a triangular microfacet) of Au(111)", "r²SCAN+rVV10": -0.071, "PBEsol": -0.098, "RPBE": -0.092}, {"member": "a close-packed step of Au(100)", "r²SCAN+rVV10": -0.583, "PBEsol": -0.757, "RPBE": -0.687}, {"member": "an A step (with a square microfacet) of Au(111)", "r²SCAN+rVV10": -0.073, "PBEsol": -0.113, "RPBE": -0.128}], "agreement": {"margin": 0.02, "all methods": {"on_each_member's_sign": {"agree": 3, "disagree": 0}, "on_each_pair's_order": {"agree": 2, "disagree": 0, "too_close_to_tell": 1}}, "PBEsol against r²SCAN+rVV10": {"on_each_member's_sign": {"agree": 3, "disagree": 0}, "on_each_pair's_order": {"agree": 2, "disagree": 0, "too_close_to_tell": 1}, "mean_difference": -0.0803, "mean_absolute_difference_as_percent_of_the_mean_size": 33.1, "mean_absolute_difference_in_changes_between_members_as_percent_of_their_mean_size": 28.7}, "RPBE against r²SCAN+rVV10": {"on_each_member's_sign": {"agree": 3, "disagree": 0}, "on_each_pair's_order": {"agree": 2, "disagree": 0, "too_close_to_tell": 1}, "mean_difference": -0.06, "mean_absolute_difference_as_percent_of_the_mean_size": 24.8, "mean_absolute_difference_in_changes_between_members_as_percent_of_their_mean_size": 16.2}}}, {"quantity": "energy at the step's foot, from the terrace, in eV", "methods_and_checks": ["Plane-wave PAW in the DFT code. Sites and paths were searched on a learned potential that was corrected to each member's first method, and were converged in every semilocal one, while any hybrid's values are single points. The steps lie only four to six rows apart, and wider terraces weren't tried. That, the slab's thinness and its k-mesh can each move a small value by a large part of itself. It is negative where the step's foot binds the adatom more strongly than the terrace does. It wasn't checked against measurements."], "members": [{"member": "a B step (with a triangular microfacet) of Au(111)", "r²SCAN+rVV10": -0.783, "PBEsol": -0.811, "RPBE": -0.558}, {"member": "a close-packed step of Au(100)", "r²SCAN+rVV10": -0.218, "PBEsol": -0.186, "RPBE": -0.134}, {"member": "an A step (with a square microfacet) of Au(111)", "r²SCAN+rVV10": -0.906, "PBEsol": -0.973, "RPBE": -0.716}], "agreement": {"margin": 0.02, "all methods": {"on_each_member's_sign": {"agree": 3, "disagree": 0}, "on_each_pair's_order": {"agree": 3, "disagree": 0}}, "PBEsol against r²SCAN+rVV10": {"on_each_member's_sign": {"agree": 3, "disagree": 0}, "on_each_pair's_order": {"agree": 3, "disagree": 0}, "mean_difference": -0.021, "mean_absolute_difference_as_percent_of_the_mean_size": 6.7, "mean_absolute_difference_in_changes_between_members_as_percent_of_their_mean_size": 14.4}, "RPBE against r²SCAN+rVV10": {"on_each_member's_sign": {"agree": 3, "disagree": 0}, "on_each_pair's_order": {"agree": 3, "disagree": 0}, "mean_difference": 0.166, "mean_absolute_difference_as_percent_of_the_mean_size": 26.2, "mean_absolute_difference_in_changes_between_members_as_percent_of_their_mean_size": 20.5}}}, {"quantity": "adsorption energy at the step's foot, in eV", "methods_and_checks": ["Plane-wave PAW in the DFT code. Sites and paths were searched on a learned potential that was corrected to each member's first method, and were converged in every semilocal one, while any hybrid's values are single points. The steps lie only four to six rows apart, and wider terraces weren't tried. That, the slab's thinness and its k-mesh can each move a small value by a large part of itself. An adsorption energy is from the clean slab and the free atom, and is negative where the atom binds. Against 26 measured adsorption energies of metal atoms, nearly all on metals, r²SCAN+rVV10's median error is 26% (0.53 eV; always guessing the measured median gives 15%), and it binds too strongly in 21. That misses our mark of 10%."], "members": [{"member": "a B step (with a triangular microfacet) of Au(111)", "r²SCAN+rVV10": -3.887, "PBEsol": -4.084, "RPBE": -2.921}, {"member": "a close-packed step of Au(100)", "r²SCAN+rVV10": -3.922, "PBEsol": -4.166, "RPBE": -2.998}, {"member": "an A step (with a square microfacet) of Au(111)", "r²SCAN+rVV10": -3.957, "PBEsol": -4.185, "RPBE": -3.031}], "agreement": {"margin": 0.02, "all methods": {"on_each_member's_sign": {"agree": 3, "disagree": 0}, "on_each_pair's_order": {"agree": 2, "disagree": 0, "too_close_to_tell": 1}}, "PBEsol against r²SCAN+rVV10": {"on_each_member's_sign": {"agree": 3, "disagree": 0}, "on_each_pair's_order": {"agree": 2, "disagree": 0, "too_close_to_tell": 1}, "mean_difference": -0.223, "mean_absolute_difference_as_percent_of_the_mean_size": 5.7, "mean_absolute_difference_in_changes_between_members_as_percent_of_their_mean_size": 67.1}, "RPBE against r²SCAN+rVV10": {"on_each_member's_sign": {"agree": 3, "disagree": 0}, "on_each_pair's_order": {"agree": 3, "disagree": 0}, "mean_difference": 0.939, "mean_absolute_difference_as_percent_of_the_mean_size": 23.9, "mean_absolute_difference_in_changes_between_members_as_percent_of_their_mean_size": 60.0}}}]}